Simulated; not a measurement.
{"formula": "NbVMnNi9", "space_group": "R3m", "property": "magnetic ground state among collinear orders", "method": {"name": "r²SCAN", "program": "dft", "known_error": "On metals of V to Ni other than oxides and halides in our tests, it told rightly whether a magnet has a net moment or is an antiferromagnet in 82 of 96, made strong magnets' net moments 14% too large on average, and gave moments to 13 of 22 that have no magnetic order. Its competing phases and elements may have used any of our builds. Put on one zero, their energies agreed within 0.13 meV per atom in nine of ten, but about one magnetic run in fifty ended in another state."}, "notes": ["The moments are spins alone, and a site's is that within a sphere whose radius is about 0.4 of its atom's shortest bond.", "A label such as Ni1 counts that element's sites, in the structure's order.", "The polarisation is averaged over about 0.1 eV.", "Moments that are too large can reverse the polarisation's sign, as they do in iron.", "In our tests r²SCAN made most magnetic metals' net moments too large, a few by over half. A weak moment can be several times too large, and even a large one may not be real."], "caution": "Some of these results are doubtful; see the notes after them.", "values": {"magnetic_order": "ferromagnetic", "kind_of_order_is_decided_in_this_method": true, "net_moment_μB_per_formula_unit": 5.16, "magnetisation_T": 0.44, "site_moments_μB": {"V": 0.17, "Mn": 3.78, "Ni1": 0.28, "Ni2": 0.03, "Ni3": 0.12}, "spin_polarisation_at_fermi_level_percent": 68, "list_of_orders": [{"order": "parallel spins", "energy_meV_per_magnetic_atom": 0}, {"order": "spins opposed in none of the Mn–Mn pairs at 5.05 Å and all at 6.83 Å", "energy_meV_per_magnetic_atom": 5.5}, {"order": "spins opposed in 1/3 of the Mn–Mn pairs at 5.05 Å and 1/6 at 6.83 Å", "energy_meV_per_magnetic_atom": 22}, {"order": "spins opposed in 2/3 of the Mn–Mn pairs at 5.05 Å and 1/3 at 6.83 Å", "energy_meV_per_magnetic_atom": 29}]}, "structure": {"cell": {"a": 5.051, "c": 18.533}, "sites": [["Nb", "3a", 0, 0, 0], ["V", "3a", 0, 0, 0.2194], ["Mn", "3a", 0, 0, 0.4369], ["Ni", "9b", 0.1619, 0.8381, 0.7772], ["Ni", "9b", 0.166, 0.834, 0.5524], ["Ni", "9b", 0.1713, 0.8287, 0.3275]], "relaxed_in": "r²SCAN", "starting_structure": "a calculated one, made by putting other elements into a structure from the Materials Project or the Crystallography Open Database and relaxing it with the learned potential PET-OMat"}, "ground_state": {"method": "r²SCAN", "program": "dft", "energy_above_hull_meV_per_atom": 32}, "notes_on_the_results": {"notes": ["By their coarse meshes of k-points, the list's energies can be several meV off.", "This is the lowest state found from five collinear starts. The list's distances and energies, per Mn, are from rougher runs with fewer k-points, on the structure relaxed from parallel spins. With the full k-points, and relaxed only where that promised a gain, the best other state lies 4.9 meV per Mn higher. The list leaves out further states, from +34 up."]}}